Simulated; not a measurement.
{"formula": "Sr2Ge3O8", "space_group": "C2/m", "property": "point defect", "of": {"defect": "Ge vacancy", "site": ["Ge", "4h", 0, 0.2639, 0.5]}, "method": {"name": "HSE06 supercell at one k-point, with the atoms held where r²SCAN left them after a search in PBEsol, and corrected for its size", "program": "VASP 6.6.1, with our DFT code for the band gap and the permittivities, and pydefect 0.10.1 for the correction", "known_error": "This sort of defect wasn't checked systematically, but donors' levels deeper than 0.1 eV were 0.3 eV from measured ones on average, and anion vacancies' 0.5 eV; it binds localised holes less deeply than our study in r²SCAN, by up to 2 eV in the widest gaps."}, "notes": ["The remaining notes are on the crystal's structure and ground state.", "The gap in r²SCAN is typically 20 to 30% too narrow, by our tests."], "caution": "Some of these results are doubtful; see the notes after them.", "structure": {"cell": {"a": 11.768, "b": 5.973, "c": 4.969, "beta": 109.83}, "sites": [["Sr", "4i", 0.2778, 0, 0.8312], ["Ge", "2a", 0, 0, 0], ["Ge", "4h", 0, 0.2639, 0.5], ["O", "4i", 0.0936, 0, 0.3969], ["O", "4i", 0.3983, 0, 0.5256], ["O", "8j", 0.0904, 0.218, 0.8828]], "relaxed_in": "r²SCAN", "starting_structure": "a calculated one from the Alexandria database"}, "values": {"stable_charges": null, "transition_levels": null}, "ground_state": {"method": "r²SCAN", "program": "our DFT code", "energy_above_hull_meV_per_atom": 51, "magnetic_order": "none"}, "notes_on_the_results": {"notes": ["Charges from +2 to −4 were calculated, in a supercell of 78 atoms whose images lie 9.9 Å apart. There, at one mean-value k-point, away from Γ, VASP relaxed 59 defect structures with PBEsol, and then, with r²SCAN, the best at each charge that the defect held. A relaxation stops, often at its first step in the second functional, once it is predicted to gain under 4 meV more in the first or 8 meV in the second, and that gain is counted. One that runs out of steps may have up to 50 meV left. The size correction (after Kumagai and Oba) uses a static permittivity of 8.1 to 15.4 by axis. Of two sites it is on the one that is lowest at a charge of −4, by 3.01 eV in PBEsol. Its other charges were started only there, and on another site its levels may differ.", "VASP then ran HSE06 on eight of the defect's structures and on the perfect cell, with the atoms held. Those are the states that were stable in r²SCAN or might become so, and the hybrid hasn't tested any other charge. The valence-band top is the perfect cell's highest level, moved by r²SCAN's step from its k-point to the true top, and the gap of 4.7 eV is HSE06's by our DFT code.", "Its levels in HSE06 aren't settled, since not every run finished soundly.", "Counting from the valence-band top, the study from r²SCAN's energies, in the same gap, has (+2/+1) at 0.59 eV; (+1/0) at 1.29 eV; (0/−1) at 1.81 eV; (−1/−3) unsettled at 2.27 eV; (−3/−4) at 3.18 eV. That study's energy at a charge of −3 isn't plain r²SCAN's, whose self-interaction tends to spread a carrier. The trapped hole's energy is taken from its orbital, as calculated in the same structure without that carrier. Not all of that study's levels are settled.", "These further numbers aren't settled. By HSE06's own states, at +2, +1, 0, −1, −2, −3 and −4, (+2/+1) lies 1.00 eV above the valence-band top, (+1/0) lies 1.19 eV above the valence-band top, (0/−1) lies 2.03 eV above the valence-band top, (−1/−2) lies 2.15 eV above the valence-band top, the metastable (−3/−4) lies 1.96 eV below the conduction-band bottom and (−2/−4) lies 1.94 eV below the conduction-band bottom."]}, "run_times": {"this_property": ["Our DFT code, r²SCAN single point (13 atoms, 60 k-points): 10 s on 4 vCPUs (Intel Xeon).", "Our DFT code, HSE06 single point with band energies (13 atoms, 32 k-points, bands at 2 k-points): 39 s on 16 vCPUs (Intel Xeon).", "Our DFT code, r²SCAN single point with band energies (13 atoms, 135 k-points, bands at 4 k-points): 15 s on 4 vCPUs (Intel Xeon).", "Our DFT code, r²SCAN DFPT Γ-point phonons, permittivity and Born charges with their ground state (13 atoms, 60 k-points, further k-points of its own for the field's response): 25 s on 16 vCPUs (AMD EPYC).", "pydefect, finite-size charge corrections, 61 runs: 2 to 5 s each on 4 vCPUs, summing to 2.4 min.", "Its runs, timed or not, include those on the perfect crystal, and the semilocal search for the defect's structures."]}}